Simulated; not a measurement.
{"formula": "CuAsSe2", "space_group": "Pnma", "property": "band gap", "method": {"name": "HSE06, without phonons or spin–orbit coupling, but for the values that name the coupling", "program": "dft", "known_error": "In our tests on 80 compounds of Cu or Ag, HSE06 missed the measured gap by 0.35 eV on average, and was usually too narrow."}, "notes": ["HSE06's band edges were sought on its k-mesh, at points where the ground state's bands lie at or near their edges, and where its own levels pointed to a narrower gap. So a place that symmetry doesn't fix is usually taken from those bands, and is only rough.", "Coordinates of k are in the reciprocal axes of the conventional cell."], "values": {"band_gap_eV": 0.93, "gap_type": "indirect, but nearly direct", "valence_top_at": "near k = (0.18, 0, 0)", "conduction_bottom_at": "near k = (0.25, 0, 0)", "least_direct_gap_eV": 0.94, "least_direct_gap_at": "near k = (0.18, 0, 0)", "band_gap_with_spin_orbit_eV": 0.92}, "structure": {"cell": {"a": 6.182, "b": 3.814, "c": 14.755}, "sites": [["Cu", "4c", 0.2391, 0.25, 0.173], ["As", "4c", 0.2504, 0.25, 0.9332], ["Se", "4c", 0.1338, 0.25, 0.5927], ["Se", "4c", 0.3565, 0.25, 0.3269]], "relaxed_in": "r²SCAN+rVV10", "starting_structure": "a calculated one from the Open Quantum Materials Database"}, "ground_state": {"method": "r²SCAN+rVV10", "program": "dft", "energy_above_hull_meV_per_atom": 23, "band_gap_eV": 0.33, "magnetic_order": "none"}, "notes_on_the_results": {"notes": ["At their nearest, the two edges' k-points lie 0.07 Å⁻¹ apart.", "The gap with spin–orbit coupling is HSE06's, less the 0.01 eV that the coupling takes from the gap in r²SCAN on this structure."]}, "run_times": {"this_property": ["HSE06 single point with band energies (16 atoms, 64 k-points, bands at 5 k-points): 42 s on 32 vCPUs (AMD EPYC).", "HSE06 single point (16 atoms, 64 k-points): 38 s on 32 vCPUs (AMD EPYC).", "r²SCAN single point, 2 runs (16 atoms): 14 s (24 k-points) and 31 s (112 k-points) on 4 vCPUs (AMD EPYC).", "r²SCAN single point with band energies (16 atoms, 80 k-points, bands at 103 k-points): 22 s on 16 vCPUs (AMD EPYC).", "r²SCAN single point with band energies (16 atoms, 80 k-points, bands at 22 k-points): 35 s on 4 vCPUs (AMD EPYC).", "r²SCAN+SOC single point with band energies (16 atoms, 48 k-points, with a search for the band edges over many further k-points): 27 s on 16 vCPUs (AMD EPYC).", "Together these used 61 vCPU-minutes.", "Of these, the runs added for a study of the band edges with spin–orbit coupling (methods run: r²SCAN, r²SCAN+SOC) used 18 vCPU-minutes.", "A calculation may also rest on runs that weren't added for it."]}}